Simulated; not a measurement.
{"formula": "CsBaMn2I8", "space_group": "P-3", "property": "plasma frequency and Fermi velocity", "method": {"name": "r²SCAN+U+rVV10 (U = 1.7 eV on Mn)", "program": "The DFT code and BoltzTraP2 26.3.1", "known_error": "In our tests on 28 metals, its plasma frequencies missed the measured ones by 13% in the median and were mostly too high, most of all in the magnets Fe and FeSn, at 1.7 and 2.6 times the measured."}, "notes": ["BoltzTraP2 interpolated the bands from 512 irreducible k-points. The sums over the Fermi surface are at 300 K, without spin–orbit coupling. The plasma frequency is Drude's, unscreened. All electrons are taken to have one mean free path λ, which isn't calculated. Correlations that make electrons heavier are left out.", "These figures depend on the U, and this method can leave a real Mott insulator metallic.", "These are the figures of the magnetic order that is given, and can change much with that order.", "The remaining notes are on the crystal's structure and ground state.", "r²SCAN+U+rVV10 can choose the wrong magnetic order, or give one to a crystal that really has none."], "caution": "The crystal's structure or ground state is in some doubt; see the notes after the results.", "values": {"plasma_frequency_eV": 0.78, "rms_fermi_velocity_1e5_m_per_s": 1.31, "resistivity_times_mean_free_path_1e-16_ohm_m2": 118, "lowest_plasma_frequency_eV": 0.26, "highest_plasma_frequency_eV": 0.93, "resistivity_times_mean_free_path_along_best_axis_1e-16_ohm_m2": 82.2, "resistivity_times_mean_free_path_along_worst_axis_1e-16_ohm_m2": 936, "spin_polarisation_of_current_percent": 100}, "structure": {"cell": {"a": 7.417, "c": 11.46}, "sites": [["Cs", "1a", 0, 0, 0], ["Ba", "1b", 0, 0, 0.5], ["Mn", "2d", "1/3", "2/3", 0.2284], ["I", "2d", "1/3", "2/3", -0.0038], ["I", "6g", 0.0205, 0.3541, 0.6979]], "relaxed_in": "r²SCAN+U+rVV10 (U = 1.7 eV on Mn)", "starting_structure": "a calculated one from the Alexandria database"}, "ground_state": {"method": "r²SCAN+U+rVV10", "program": "dft", "energy_above_hull_meV_per_atom": 129, "magnetic_order": "ferromagnetic", "kind_of_order_is_decided_in_this_method": false}, "notes_on_the_results": {"notes": ["The plasma frequency is 0.93 eV in the ab plane and 0.26 along c, with a root mean square of 0.78.", "The resistivity times λ is 82.2 × 10⁻¹⁶ Ω m² in the ab plane and 936 along c, with a harmonic mean of 118.", "The mean plasma frequency is 0.78 eV for the majority spin and 0.00 eV for the minority spin, which add in squares. In these sums the two spins have 0.61 and 0.00 states per eV and atom. With one relaxation time, the current's spin polarisation is 100%, in favour of the majority spin.", "The remaining notes are on the crystal's structure and ground state.", "The magnetic order is undecided, since the lowest states are too close to rank with confidence.", "The Mn ions lie on a symmetry axis and, by a rough count from the net moment, may have their d level partly filled. Uniform strains that split it led to no clearly lower state, but no run started from a Jahn–Teller distortion that alternates from ion to ion. So r²SCAN+U+rVV10 could have missed a gap that needs such a distortion, or an order of the orbitals or charges.", "The ground state's Fermi level lies about 0.2 eV below a gap of about 3.3 eV, with 1 hole between them for every 12 atoms.", "The crystal comes out as a metal with its U, which suits insulators: a U favours moments, and an order of charges or orbitals that would open a gap can be missed."]}, "run_times": {"this_property": ["r²SCAN+U+rVV10 single point with band energies, 7 runs (12 atoms, 192 k-points, spin-polarised): from 60 s (bands at 68 k-points) to 5.3 min (bands at 320 k-points) on 16 vCPUs (Intel Xeon), summing to 17 min.", "BoltzTraP2, band interpolation and Boltzmann transport, 4 runs (12 atoms, 9 bands): from 2 s (35 irreducible k-points) to 5 s (512 irreducible k-points) on 4 vCPUs (AMD EPYC), summing to 14 s.", "Together these used 4.6 vCPU-hours."]}}